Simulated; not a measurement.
{"formula": "Be2SnGeAs4", "space_group": "I-4", "property": "point defect", "of": {"defect": "Fe on Sn's site"}, "method": {"name": "HSE06 supercell at one k-point, with the atoms held where r²SCAN left them after a search in PBEsol, and corrected for its size", "program": "VASP 6.6.1, with our DFT code for the band gap and the permittivities, our DFT code for the step to the valence-band top, and pydefect 0.10.1 for the correction", "known_error": "Twelve levels of V to Ni in five semiconductors, none an oxide or halide, lay 0.2 eV too near the valence band on average and up to 0.75. Any check of this hybrid's levels against measurement, here or in the notes, used r²SCAN's step from the supercell's highest filled level to the valence-band top. None was repeated with the hybrid's own step, which is used here. That step is calculated in our DFT code, and is taken to be the same in VASP."}, "notes": ["Charges from +2 to −4 were calculated, in a supercell of 48 atoms whose images lie 10.3 Å apart. There, at one mean-value k-point, away from Γ, VASP relaxed 31 defect structures with PBEsol, and then, with r²SCAN, the best at each charge that the defect held. A relaxation stops, often at its first step in the second functional, once it is predicted to gain under 4 meV more in the first or 8 meV in the second, and that gain is counted. One that runs out of steps may have up to 50 meV left. The size correction (after Kumagai and Oba) uses a static permittivity of 12.8 to 12.9 by axis.", "Where Fe has a partly filled d or f shell, its levels are less sure, since its structures and spins are r²SCAN's, and a hybrid too can misplace such a shell.", "Only the nearest neighbours are listed, so longer bonds may be left out.", "The remaining notes are on the crystal's structure and ground state.", "With spin–orbit coupling a gap in r²SCAN is usually too narrow, so it needn't be nearer the real one than the gap without."], "caution": "Some of these results are doubtful; see the notes after them.", "structure": {"cell": {"a": 5.509, "c": 11.079}, "sites": [["Be", "2a", 0, 0, 0], ["Be", "2c", 0, 0.5, 0.25], ["Sn", "2b", 0, 0, 0.5], ["Ge", "2d", 0, 0.5, 0.75], ["As", "8g", 0.21, 0.2363, 0.1298]], "relaxed_in": "r²SCAN", "starting_structure": "a calculated one from the Open Quantum Materials Database"}, "values": {"host_band_gap_eV": 1.3, "stable_charges": [0, -1, -2], "further_charges_may_be_stable": true, "transition_levels": [{"charges": "0/-1", "above_valence_band_eV": null, "below_conduction_band_eV": null}, {"charges": "-1/-2", "above_valence_band_eV": 0.82, "below_conduction_band_eV": 0.49}]}, "ground_state": {"method": "r²SCAN", "program": "our DFT code", "energy_above_hull_meV_per_atom": 11, "magnetic_order": "none"}, "notes_on_the_results": {"notes": ["VASP then ran HSE06 on five of the defect's structures and on the perfect cell, with the atoms held. Those are the states that were stable in r²SCAN or might become so, and the hybrid hasn't tested any other charge. The valence-band top is the perfect cell's highest level, moved by HSE06's own step from its k-point to the true top, and the gap of 1.3 eV is HSE06's by our DFT code. These values leave out spin–orbit coupling, which narrows the ground state's gap by 0.10 eV. The step from the perfect cell's highest filled level to the valence-band top is 0.64 eV, by two HSE06 runs in our DFT code on r²SCAN's structures: the perfect supercell at its one k-point, and the crystal's own cell on a k-mesh. Having only one k-point shifts that level, usually downwards through the exact exchange, and counting the step from it cancels that error.", "As the Fermi level rises through the gap, the defect's charge goes from 0 to −1, then −2. (0/−1) isn't settled: at a charge of 0, a further hole may well be held like the one before it, but this method can't show by how much. (−1/−2) lies 0.82 eV above the valence-band top and 0.49 eV below the conduction-band bottom. It isn't known whether the defect can turn positive.", "Counting from the valence-band top, the study from r²SCAN's energies, in the same gap, has (0/−1) not settled; (−1/−2) at 1.02 eV.", "At a charge of −2, with four unpaired electrons and 95% of the atoms' spin on one Fe, it has 4 As at 2.42 Å, where Sn had 4 As at 2.59 Å. At a charge of −1, with five unpaired electrons and 87% of the atoms' spin on one Fe, it has 4 As at 2.45 Å, where Sn had 4 As at 2.59 Å.", "These further numbers aren't settled. By HSE06's own states, at +1, 0, −1 and −2, (0/−1) lies 0.01 eV inside the valence band. The energy of so spread a hole depends on the cell. At its one k-point, the perfect crystal's highest filled level lies 0.64 eV below the valence-band top, and the hole gains up to 0.13 eV by exchange with itself.", "The remaining notes are on the crystal's structure and ground state.", "At its size, the gap in r²SCAN is typically 20 to 40% too narrow, by our tests, and can be under half the real one."]}, "run_times": {"this_property": ["Our DFT code, r²SCAN single point (8 atoms, 4×4×4 k-mesh): 7 s on 4 vCPUs (AMD EPYC).", "Our DFT code, HSE06 single point with band energies (8 atoms, 5×5×5 k-mesh, bands at 2 k-points): 60 s on 16 vCPUs (AMD EPYC).", "Our DFT code, r²SCAN single point with band energies (8 atoms, 128 k-points, bands at 4 k-points): 23 s on 4 vCPUs (Intel Xeon).", "Our DFT code, r²SCAN DFPT Γ-point phonons, permittivity and Born charges with their ground state (8 atoms, 128 k-points, 432-point k-mesh for the density and further k-points of its own for the field's response): 59 s on 16 vCPUs (AMD EPYC).", "pydefect, finite-size charge corrections, 36 runs: 2 to 3 s each on 4 vCPUs, summing to 80 s.", "Our DFT code, HSE06 single point of the perfect supercell for the step to the valence-band top (48 atoms, 1 k-point): 23 s on 16 vCPUs (Intel Xeon).", "Our DFT code, HSE06 single point with band edges for the step to the valence-band top (8 atoms, 125 k-points): 21 s on 16 vCPUs (Intel Xeon).", "Its runs, timed or not, include those on the perfect crystal, and the semilocal search for the defect's structures."]}}